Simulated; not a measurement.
{"formula": "K4Si23", "space_group": "Pm-3n", "property": "relaxed structure and ground state", "method": {"name": "r²SCAN+D4", "program": "dft", "in_general": "The crystal is relaxed with density functional theory in a plane-wave PAW code, using r²SCAN+D4, with spin. That is r²SCAN, a meta-GGA functional, with the D4 correction for dispersion forces. DFT starts from a learned potential's guess (PET-MAD or PET-OMat) where that lies near the starting structure, and from the starting structure too where the guess goes far. A few collinear magnetic orders are tried wherever a moment survives, and the relaxation keeps the starting symmetry unless such an order lowers it. All this is at 0 K, for perfectly ordered crystals, without zero-point energy, spin–orbit coupling or a Hubbard U. D4 adds an attraction between pairs of atoms, whose strength goes by their elements, their numbers of neighbours and their estimated charges, and a term for triples. For many elements the pairs' strength can change abruptly with the number of neighbours, which put steps of up to 40 meV per atom in the energies of their measured crystals as we scaled the cells. Such steps turned up with Be, Na, Mg, K, Ca, Cr, Mn, Fe, Co, Ni, Rb, Sr, Tc, Ru, Pd, In, Sn, Cs, Ba, Eu, Re, Os, Tl and Pb, though seldom with some of them. Smaller ones, of up to about 7 meV per atom, also turned up with some of the other elements, most often Mo and W."}, "notes": ["The dispersion term of r²SCAN+D4 can change abruptly with an atom's number of neighbours. As we scaled measured crystals' cells, this put steps of up to 12 meV per atom in the energies of some with K. We didn't check this crystal or its elements' references for such a step. One could make its cell and energy wrong."], "values": {"volume_Å3_per_atom": 20.01, "density_g_per_cm3": 2.47, "formation_energy_eV_per_atom": -0.03, "band_gap_eV": 0.0, "magnetic_order": "none"}, "structure": {"cell": {"a": 10.262}, "sites": [["K", "2a", 0, 0, 0], ["K", "6c", 0.25, 0, 0.5], ["Si", "6d", 0.25, 0.5, 0], ["Si", "16i", 0.1848, 0.1848, 0.1848], ["Si", "24k", 0, 0.1184, 0.3068]], "relaxed_in": "r²SCAN+D4", "starting_structure": "a calculated one from the Materials Project", "before_relaxation": {"space_group": "Pm-3n", "cell": {"a": 10.285}, "sites": [["K", "2a", 0, 0, 0], ["K", "6c", 0.25, 0, 0.5], ["Si", "6d", 0.25, 0.5, 0], ["Si", "16i", 0.185, 0.185, 0.185], ["Si", "24k", 0, 0.1184, 0.3066]]}}, "notes_on_the_results": {"notes": ["Relaxed K₄Si₂₃: space group Pm-3n, 54 atoms in the primitive cell, 20.01 Å³ per atom, 2.47 g/cm³", "Neighbours: K1 has 20 Si (8 at 3.29 and 12 at 3.37 Å). K2 has 24 Si at 3.46 to 3.96 Å. Si1 has 4 Si at 2.40 Å and 4 K at 3.63 Å. Si2 has 4 Si (1 at 2.32 and 3 at 2.37 Å) and 4 K (1 at 3.29 and 3 at 3.81 Å) [12 more Si at 3.79 to 3.85 Å]. Si3 has 4 Si (2 at 2.37, 1 at 2.40 and 1 at 2.43 Å) and 4 K (1 at 3.37, 2 at 3.46 and 1 at 3.96 Å) [10 more Si at 3.81 to 3.89 Å].", "Formation energy: −0.030 eV per atom, from bcc K (space group Im-3m) and Si (space group Fd-3m).", "Magnetism: no moments survive from a start with parallel spins.", "Band gap (r²SCAN+D4): none, so it is a metal. Its Fermi level lies about 0.7 eV above a gap of about 1.3 eV, with 8 electrons between them for every 54 atoms. The density of states at the Fermi level, averaged over about 0.1 eV, is 0.36 per eV per atom."]}, "run_times": {"this_calculation": ["The learned potential PET-MAD, first guess at the structure, which DFT may not use (54 atoms): 16 s on 4 vCPUs (Intel Xeon).", "r²SCAN+D4 single point, 4 runs (54 atoms): from 9 s (32 k-points, spin-polarised, light settings) to 23 s (5×5×5 k-mesh) on 16 vCPUs, summing to 55 s.", "r²SCAN+D4 relaxation (54 atoms, 54 k-points, 5 steps): 15 s on 16 vCPUs (Intel Xeon).", "r²SCAN+D4 single point with band energies, 2 runs (54 atoms, 54 k-points, bands at 19 k-points): 30 to 36 s each on 16 vCPUs (Intel Xeon).", "Together these used 37 vCPU-minutes."]}}